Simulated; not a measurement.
{"formula": "Lu4Zr3O12", "space_group": "P1", "property": "band gap under pressure", "method": {"name": "r²SCAN, from cells of slightly less and more volume with the shape and atoms relaxed, at 0 K", "program": "dft", "known_error": "In our tests of r²SCAN on nine mostly stiff crystals without moments, the gap's dE/d ln V was on average 1.0 eV from the measured one and its dE/dP 7 meV per GPa, though a soft crystal's error per GPa can be many times that."}, "notes": ["The remaining notes are on the crystal's structure and ground state.", "The gap in r²SCAN is typically 20 to 30% too narrow, by our tests."], "caution": "Some of these results are doubtful; see the notes after them.", "structure": {"cell": {"a": 6.299, "b": 6.316, "c": 6.323, "alpha": 99.11, "beta": 99.59, "gamma": 99.35}, "sites": [["Lu", "1a", 0, 0, 0], ["Lu", "1a", 0.0888, 0.5499, 0.2497], ["Lu", "1a", 0.5334, 0.2961, 0.1751], ["Lu", "1a", 0.7014, 0.8251, 0.469], ["Zr", "1a", 0.2505, 0.0791, 0.5487], ["Zr", "1a", 0.3924, 0.6916, 0.8607], ["Zr", "1a", 0.7807, 0.3843, 0.7216], ["O", "1a", 0.0733, 0.5954, 0.9026], ["O", "1a", 0.2138, 0.256, 0.2942], ["O", "1a", 0.3155, 0.7618, 0.544], ["O", "1a", 0.3358, 0.0069, 0.9359], ["O", "1a", 0.4482, 0.3698, 0.7642], ["O", "1a", 0.4697, 0.6304, 0.1752], ["O", "1a", 0.5707, 0.1211, 0.4586], ["O", "1a", 0.7136, 0.7542, 0.8036], ["O", "1a", 0.817, 0.5025, 0.442], ["O", "1a", 0.8163, 0.2733, 0.0268], ["O", "1a", 0.9744, 0.125, 0.6782], ["O", "1a", 0.9806, 0.8699, 0.2945]], "relaxed_in": "r²SCAN", "starting_structure": "a guess, made by putting other elements into another crystal's structure, and relaxing or resizing it with learned potentials"}, "values": {"gap_slope_with_pressure_meV_per_GPa": -5.3, "gap_slope_with_log_volume_eV": 0.98, "least_direct_gap_slope_with_log_volume_eV": -0.28, "hydrostatic_bulk_modulus_GPa": 185}, "ground_state": {"method": "r²SCAN", "program": "dft", "energy_above_hull_meV_per_atom": 0, "band_gap_eV": 4.68, "magnetic_order": "none"}, "notes_on_the_results": {"notes": ["With 2% less and more volume (steps of 0.02 in ln V), and the shape and atoms relaxed, the pressure changes by +3.88 and −3.51 GPa, which is a bulk modulus of 185 GPa. Each 1% of volume changes a by 0.25%, b by 0.35% and c by 0.40%, and the angles too.", "The r²SCAN gap changes by −20 meV when squeezed and by +20 meV when stretched, so dE/d ln V is 0.98 eV and dE/dP is −5.3 meV per GPa.", "The least direct gap changes by +5 meV when squeezed and by −6 meV when stretched, so its dE/d ln V is −0.28 eV and its dE/dP is 1.5 meV per GPa.", "A slope of under 1 eV in the volume is within the method's error, so even its sign is unsure."]}, "run_times": {"this_property": ["r²SCAN relaxation in a fixed cell, 9 runs (19 atoms, 180 k-points): from 34 s (1 step) to 87 s (5 steps) on 16 vCPUs (AMD EPYC), summing to 9.7 min.", "r²SCAN single point with band energies, 3 runs (19 atoms, 48 k-points, bands at 80 k-points): 15 to 22 s each on 16 vCPUs (AMD EPYC), summing to 55 s.", "Together these used 2.8 vCPU-hours."]}}